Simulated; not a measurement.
{"formula": "Ca5Si2As6", "space_group": "Pbam", "property": "refractive index and optical absorption", "method": {"name": "r²SCAN by independent particles, moved to HSE06's gap, without excitons, local fields, phonons or spin–orbit coupling", "program": "dft", "known_error": "In our tests on 54 crystals with direct gaps over 1.2 eV, it missed the refractive index measured below the gap by 3% on average, while Abbe numbers were about a quarter too high, and absorption near the edge was often only half the measured."}, "notes": ["Coordinates of k are in the reciprocal axes of the conventional cell."], "caution": "Some of these results are doubtful; see the notes after them.", "structure": {"cell": {"a": 11.229, "b": 13.882, "c": 3.967}, "sites": [["Ca", "2a", 0, 0, 0], ["Ca", "4g", 0.0721, 0.2455, 0], ["Ca", "4g", 0.1589, 0.5068, 0], ["Si", "4h", 0.1778, 0.7148, 0.5], ["As", "4g", 0.1825, 0.8233, 0], ["As", "4h", 0.0102, 0.6167, 0.5], ["As", "4h", 0.162, 0.0985, 0.5]], "relaxed_in": "r²SCAN", "starting_structure": "a calculated one from the Alexandria database"}, "values": {"refractive_index_at_long_wavelengths": 3.25, "electronic_permittivity": 10.5, "refractive_index_at_589_nm": 3.69, "refractive_index_at_589_nm_by_polarisation": {"along a": 3.76, "along b": 3.64, "along c": 3.66}, "birefringence_at_long_wavelengths": 0.27, "birefringence_at_589_nm": 0.122, "abbe_number": null, "onset_of_direct_absorption_at_1_per_μm_eV": 0.79, "onset_above_band_gap_eV": 0.39, "onset_of_direct_absorption_at_10_per_μm_eV": 2.09, "direct_absorption_at_589_nm_per_μm": 11, "efficiency_of_an_ideal_solar_cell_0.5_μm_thick_by_direct_absorption_percent": 8.0}, "ground_state": {"method": "r²SCAN", "program": "dft", "energy_above_hull_meV_per_atom": 46, "magnetic_order": "none"}, "notes_on_the_results": {"notes": ["Every transition is moved up by 0.25 eV, which makes the least direct gap 0.54 eV, as in HSE06. The band gap in HSE06 is 0.40 eV, and without phonons nothing is absorbed between the two.", "The transition across r²SCAN's least direct gap, at a point near k = (0.11, 0, 0), is weak: its Kane energy 2|p|²/m is 0.10 eV, as a mean over polarisations (0.00 along a, 0.00 along b and 0.31 along c). The first transition at that point whose mean Kane energy is 1 eV or more lies 0.28 eV higher.", "Some polarisation reaches 1 per μm at 0.57 eV, but from 0.59 to 0.77 eV none does, and only at 1.24 eV do they all. By axis, it is first reached at 1.24 eV along a, 0.77 eV along b and 0.57 eV along c. In between, the strongest absorption falls back to 0.78 per μm, at 0.68 eV.", "Up to 8 eV, the mean ε₂, smoothed by 0.1 eV, has a peak of 16 at 4.0 eV.", "Light of 589 nm lies above the direct gap, so the index there is the real part of a complex one, which we haven't tested and which can change fast with the wavelength. The mean index rises by 0.3406 from 656 to 486 nm, for an Abbe number of 7.9, which doesn't count, since the crystal absorbs at or near those wavelengths.", "Sunlight (AM1.5G) offers 67.0 mA/cm² above the band gap of 0.40 eV, of which a film 500 nm thick on a mirror, with no reflection at its front, absorbs 56.8 by direct transitions. With only the radiative loss of a perfect absorber with that gap, a film's efficiency would be 8.0%.", "A weaker band lies below the main absorption, and the onset at 1 per μm may be either's.", "The onsets share the error of HSE06's gap. In our tests on 27 semiconductors to which it gave under 1 eV, HSE06 missed the measured gap by 0.2 eV on average.", "The remaining notes are on the crystal's structure and ground state.", "Another structure of this formula, one built by analogy with a form of Ca₅Sn₂As₆, in space group Pbam too but with its atoms arranged differently, lies 20 meV per atom below the crystal.", "In r²SCAN, a gap as narrow as this crystal's is often half the real one, or less."]}, "run_times": {"this_property": ["HSE06 single point with band energies, 3 runs (26 atoms, 24 k-points): from 40 s (bands at 3 k-points) to 46 s (bands at 8 k-points) on 32 vCPUs (AMD EPYC), summing to 2.1 min.", "r²SCAN single point with independent-particle optics (26 atoms, 60 k-points, 30-point k-mesh for the optics, 312 bands, k·p interpolation between the k-points): 90 s on 16 vCPUs (AMD EPYC).", "r²SCAN single point with independent-particle optics (26 atoms, 60 k-points, 1 k-point for the optics, 83 empty bands): 24 s on 16 vCPUs (AMD EPYC).", "Together these used 99 vCPU-minutes."]}}